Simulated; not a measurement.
{"formula": "(NH4)2CrF5·6H2O", "space_group": "P-3c1", "property": "magnetic ground state among collinear orders", "method": {"name": "r²SCAN+U+rVV10 (U = 1 eV on Cr)", "program": "dft", "known_error": "On oxides and halides with a U in our tests, it told rightly whether a magnet has a net moment or is an antiferromagnet in 158 of 184, missed measured ordered moments by 0.3 μB on average, and gave an order to 10 of 11 that really have none. Its competing phases and elements may have used any of our builds. Put on one zero, their energies agreed within 0.13 meV per atom in nine of ten, but about one magnetic run in fifty ended in another state."}, "notes": ["The moments are spins alone, and a site's is that within a sphere whose radius is about 0.4 of its atom's shortest bond.", "In our tests on oxides, the gap in r²SCAN with a U missed measured ones by 0.5 eV on average, and was about as often too wide as too narrow."], "caution": "Some of these results are doubtful; see the notes after them.", "structure": {"cell": {"a": 6.799, "c": 13.342}, "sites": [["N", "4d", "1/3", "2/3", 0.1744], ["H", "4d", "1/3", "2/3", 0.097], ["H", "12g", 0.115, 0.2564, 0.3452], ["H", "12g", 0.176, 0.4189, 0.9389], ["H", "12g", 0.2059, 0.5109, 0.2002], ["Cr", "2b", 0, 0, 0], ["O", "12g", 0.0743, 0.263, 0.9116], ["F", "4d", "1/3", "2/3", 0.47], ["F", "6f", 0.2684, 0, 0.25]], "relaxed_in": "r²SCAN+U+rVV10 (U = 1 eV on Cr)", "starting_structure": "a calculated one from the Materials Project"}, "values": {"magnetic_order": "ferromagnetic", "kind_of_order_is_decided_in_this_method": false, "net_moment_μB_per_formula_unit": 3.0, "magnetisation_T": 0.13, "site_moments_μB": {"Cr": 2.47}}, "ground_state": {"method": "r²SCAN+U+rVV10", "program": "dft", "energy_above_hull_meV_per_atom": 4}, "notes_on_the_results": {"notes": ["The lowest orders that were compared lie within 1 meV per magnetic atom of each other, so in this method the crystal would order only below about 10 K, if at all, unless other pairs of spins couple more strongly.", "The magnetic order is undecided, since the lowest states are too close to rank with confidence. One of them has opposed spins and no net moment, and the values are for another.", "This is the lowest state found from seven collinear starts. The gap depends on the order: in r²SCAN+U+rVV10 and on the same k-points, another state, with opposed spins and no net moment, has a gap that is 0.07 eV wider."]}}